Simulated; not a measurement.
{"formula": "KHg2AlSe4", "space_group": "I222", "property": "electric field gradients and quadrupole couplings", "method": {"name": "r²SCAN+rVV10", "program": "dft", "known_error": "These runs use's own PAW data, which differ from the ground state's."}, "notes": ["The gradients are for atoms at rest. Vzz is the tensor's principal value of largest size. A coupling is the size of eQVzz/h, for the isotope's tabulated quadrupole moment Q (Stone, IAEA, INDC(NDS)-0833, 2021).", "Spin–orbit coupling is left out, which can move the gradients at and beside Hg. In our tests it moved some heavy elements' by next to nothing, and Bi's in Bi₂Se₃ by over half.", "We haven't compared a gradient at Hg with measurement, so the known error doesn't cover it.", "The remaining notes are on the crystal's structure and ground state.", "The gap in r²SCAN+rVV10 is typically 20 to 30% too narrow, by our tests."], "caution": "Some of these results are doubtful; see the notes after them.", "values": {"sites": {"K": {"Vzz_1e21_V_per_m2": 0.63, "asymmetry": 0.24, "isotope": "39K", "quadrupole_coupling_size_MHz": 0.925, "highest_NQR_line_MHz": 0.467}, "Hg": {"Vzz_1e21_V_per_m2": -58.9, "asymmetry": 0.14, "Vzz_axis": "towards a neighbouring Se", "isotope": "201Hg", "quadrupole_coupling_size_MHz": 551, "highest_NQR_line_MHz": 277}, "Al": {"Vzz_1e21_V_per_m2": -0.29, "asymmetry": 0.96, "isotope": "27Al", "quadrupole_coupling_size_MHz": 1.02, "highest_NQR_line_MHz": 0.272}, "Se": {"Vzz_1e21_V_per_m2": 29.6, "asymmetry": 0.85}}}, "structure": {"cell": {"a": 6.74, "b": 7.927, "c": 8.554}, "sites": [["K", "2a", 0, 0, 0], ["Hg", "4j", 0, 0.5, 0.1815], ["Al", "2c", 0, 0, 0.5], ["Se", "8k", 0.2018, 0.1839, 0.3435]], "relaxed_in": "r²SCAN+rVV10", "starting_structure": "a calculated one from the Alexandria database"}, "ground_state": {"method": "r²SCAN+rVV10", "program": "dft", "energy_above_hull_meV_per_atom": 26, "magnetic_order": "none"}, "notes_on_the_results": {"notes": ["Among the atoms of Hg, Vzz lies along 2 different directions.", "Where the asymmetry is near 1, Vzz's sign and axis say little."]}, "run_times": {"this_property": ["r²SCAN+rVV10 single point with electric field gradients (8 atoms, 192 k-points): 64 s on 4 vCPUs (Intel Xeon)."]}}